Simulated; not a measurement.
{"material": "amorphous SiO₂/largely crystalline HfO₂ with an oxide layer of 50% Eu and 50% Rb", "family": "dipole layers between amorphous silica and largely crystalline hafnia", "design": {"dopant": "Eu", "codopant": "Rb", "share": 50}, "added_cations_1e14_per_cm2": {"Eu": 3.63, "Rb": 3.63}, "method": "Learned potentials made this structure. NEP89 quenched the two films, and PET-MAD relaxed them, and then, with every mass set to 25 u, melted the middle of the stack at 5000 K, held it at 3200 K for 4.5 ps, cooled it to 1400 K in 9 ps and then to 100 K, and relaxed it. r²SCAN in VASP at 420 eV (PAW, Γ point, dipole correction) then relaxed it for up to 12 steps, towards 0.12 eV/Å. Atoms tagged 0 stayed where the potentials put them, and those tagged 2 moved as one body. A threshold shift is the vacuum step of a blank, which is the same stack with a layer of HfO₂, less this stack's. The learned potential is poor for open 4f shells, so it melted Y in place of Eu, and only the DFT relaxation tells the two apart. There Eu is trivalent, with its 4f electrons held in the core, so their levels are left out of the gap. Our DFT code has no PAW file of Eu, Gd or Yb with 4f in the core, so VASP calculated these cells. The undoped ones are our DFT code's.", "check_against_measurements": "This method missed its check: for six elements, differences between mean shifts were 0.32 V off, where 0.25 was allowed and predicting no change gives 0.44. That supports a large change's direction, and not its size. The other quantities are unchecked. No measured shift was compared for Eu. No measured shift was compared for Rb.", "limits": "There is no silicon channel, gate metal or fixed charge, and the layer was put at the interface by hand. The potentials have no explicit long-range electrostatics. PET-MAD's energies favour large dipoles more than r²SCAN's do, so it probably exaggerates differences between layers. The slab's free faces can set its gap. The melt's height is fixed by an assumed volume for each oxide, which the added thickness mostly repeats.", "note": "This is one small glass. Its step scatters from glass to glass by 0.6 to 1.2 V, depending on the layer, so only the mean of many is a prediction. A state's shares are of its weight inside VASP's PAW spheres, and another division would give other shares.", "zero_of_the_shifts": "The blank only adds HfO₂ to HfO₂, which should shift nothing, yet its vacuum step lies 0.26 ± 0.05 V from that of the stack with no layer, for an unknown cause. So the zero of these shifts is unsure by about that much, and those from the blank were mostly more negative than the measured ones.", "threshold_shift_of_all_cells_V": {"mean": -1.35, "standard_error": 0.097, "cells": 124, "mean_from_the_stack_with_no_layer": -1.085}, "r2SCAN": {"vacuum_step_hafnia_less_silica_eV": 0.421, "slab_gap_eV": 3.398, "highest_filled_state_shares": {"Si": 0.0, "O": 0.92, "Hf": 0.06, "Eu": 0.01, "Rb": 0.0}, "lowest_empty_state_shares": {"Si": 0.45, "O": 0.53, "Hf": 0.0, "Eu": 0.01, "Rb": 0.01}, "threshold_shift_V": -2.205, "largest_force_left_eV_per_angstrom": 0.111, "dopants": {"Eu": {"effective_coordination_number": 5.04, "oxygen_bond_angstrom": 2.283, "share_of_its_oxygens_on_Si": 0.32, "share_of_its_oxygens_on_Hf": 0.63}, "Rb": {"effective_coordination_number": 5.11, "oxygen_bond_angstrom": 2.946, "share_of_its_oxygens_on_Si": 0.7, "share_of_its_oxygens_on_Hf": 0.3}}, "Si_O_Si_bridges": 44, "oxygens_on_one_Si": 8, "O_O_bonds": 0}, "structure_from_the_learned_potentials": {"cell_angstrom": [10.5, 10.5, 30.0], "elements": "Si Si Si O O Si O Si O O O O O Si O Si O Si O O O Si O O Si O O O O O Si Si Si O Si Si O Si O O O O Si O Si O O O O O Si Si O O O Si Si O O O Si O O Si O O O O O O O O O O Hf O Hf Hf Hf O O Hf O O O O O O Hf Hf O Hf Hf O O Hf Hf O O Hf Hf Hf O O O Hf O Hf O Hf Hf O O O O O Hf O O Hf O O O O O O O O O O Hf O O O O O Hf O O Hf O O O Hf O Eu Rb Rb Rb Eu Eu Eu O O O O O O Rb O", "tags": "0111111110000101010111011111001000110011111001111100000000010000100101112111222211211221122121221212212121112212111211221111212112112221212222211111111111111111", "positions_angstrom": [[6.223, 4.49, 6.783], [6.417, 4.28, 9.906], [8.608, 2.39, 10.647], [4.44, 5.395, 13.251], [7.279, 7.41, 15.972], [1.867, 6.052, 10.241], [1.031, 4.988, 9.415], [7.569, 8.995, 16.39], [9.103, 9.343, 16.129], [4.187, 0.811, 6.132], [7.568, 8.087, 6.234], [6.368, 3.982, 8.311], [7.666, 4.291, 6.035], [3.967, 10.239, 11.824], [9.73, 7.758, 7.715], [6.403, 0.95, 15.153], [4.166, 2.169, 8.327], [8.595, 0.695, 13.269], [9.373, 4.705, 7.97], [2.318, 0.292, 15.359], [4.816, 1.221, 15.034], [3.252, 1.263, 14.513], [4.89, 8.663, 6.588], [2.842, 2.802, 14.306], [6.873, 9.408, 11.93], [7.15, 5.722, 10.021], [7.199, 8.024, 11.192], [9.045, 1.576, 11.945], [3.679, 10.112, 8.426], [10.27, 10.38, 7.443], [7.538, 0.215, 9.383], [9.988, 9.17, 8.457], [6.169, 7.696, 7.043], [6.127, 0.39, 8.608], [6.371, 7.129, 10.138], [4.369, 5.475, 11.678], [9.416, 6.224, 5.686], [9.2, 7.764, 6.18], [9.85, 3.405, 10.392], [2.767, 5.276, 11.308], [3.269, 0.566, 12.979], [1.046, 7.277, 11.024], [1.96, 8.366, 10.128], [8.571, 9.499, 9.134], [10.389, 3.931, 8.982], [7.015, 0.139, 10.899], [8.468, 1.535, 9.278], [7.262, 3.229, 10.795], [2.713, 7.134, 9.33], [8.115, 9.642, 12.937], [9.216, 4.729, 6.339], [3.746, 9.859, 6.806], [6.428, 7.874, 8.667], [5.076, 3.48, 6.178], [2.205, 9.547, 6.265], [0.645, 10.102, 6.11], [0.906, 2.618, 6.44], [0.977, 9.071, 9.077], [0.717, 1.18, 5.638], [5.013, 4.294, 10.711], [3.995, 2.358, 6.706], [5.842, 6.102, 6.745], [2.51, 2.918, 6.314], [4.596, 0.791, 9.089], [4.332, 0.848, 10.664], [0.59, 2.769, 8.06], [10.373, 3.712, 5.763], [2.854, 9.265, 11.12], [10.183, 8.895, 5.414], [5.298, 9.473, 12.362], [6.577, 9.853, 15.348], [4.953, 6.828, 10.897], [9.798, 4.641, 22.763], [1.968, 1.293, 18.558], [7.762, 2.74, 17.899], [4.047, 3.208, 20.022], [1.049, 0.506, 23.056], [6.298, 8.415, 24.153], [2.794, 3.168, 24.156], [6.298, 9.888, 22.764], [6.163, 4.105, 18.883], [9.849, 4.875, 20.02], [6.297, 1.916, 22.571], [1.099, 0.728, 20.972], [5.086, 8.445, 20.531], [4.546, 1.871, 24.528], [1.048, 1.876, 24.528], [4.808, 0.905, 20.944], [6.106, 2.653, 20.448], [9.797, 3.17, 24.156], [2.799, 9.891, 22.77], [9.691, 8.006, 20.573], [6.294, 3.167, 24.155], [7.73, 8.415, 20.6], [1.048, 7.124, 24.529], [9.801, 8.419, 24.157], [6.419, 6.886, 20.48], [2.798, 1.919, 22.57], [1.173, 8.943, 17.393], [4.547, 0.504, 23.055], [4.545, 5.753, 23.049], [9.665, 1.509, 20.305], [6.301, 7.165, 22.566], [4.545, 5.9, 20.851], [8.043, 1.872, 24.527], [1.24, 9.876, 19.102], [4.883, 5.213, 16.603], [2.964, 1.478, 20.383], [8.049, 7.122, 24.522], [1.047, 5.758, 23.053], [6.693, 5.848, 16.988], [1.044, 4.318, 24.582], [6.38, 1.546, 18.892], [0.486, 3.122, 20.042], [3.008, 6.712, 18.805], [4.546, 4.313, 24.577], [1.06, 3.072, 17.931], [0.784, 5.791, 20.989], [9.804, 1.921, 22.572], [2.798, 8.417, 24.155], [7.998, 4.408, 16.818], [5.882, 6.631, 18.592], [6.938, 9.287, 17.838], [2.73, 4.173, 17.652], [8.046, 4.314, 24.578], [3.152, 9.826, 19.733], [9.8, 9.891, 22.769], [7.884, 0.796, 21.001], [7.128, 1.8, 16.289], [6.297, 4.638, 22.763], [3.209, 7.778, 20.502], [9.794, 9.921, 19.701], [4.549, 7.12, 24.522], [2.796, 7.168, 22.569], [9.808, 7.17, 22.57], [9.508, 1.707, 18.226], [8.046, 5.753, 23.051], [1.234, 8.346, 20.447], [2.794, 4.641, 22.767], [8.047, 0.503, 23.056], [4.55, 9.561, 24.58], [8.046, 9.563, 24.581], [1.05, 9.567, 24.586], [4.241, 4.956, 18.765], [9.9, 0.705, 14.139], [3.262, 4.771, 15.162], [0.023, 8.016, 13.908], [1.974, 2.589, 11.58], [4.089, 9.039, 16.761], [1.074, 6.641, 17.572], [0.229, 0.359, 16.103], [6.471, 10.007, 19.788], [8.297, 3.199, 20.044], [9.698, 6.86, 19.029], [7.213, 1.396, 13.777], [0.541, 2.5, 16.192], [1.638, 6.101, 15.573], [10.463, 4.74, 18.088], [9.503, 3.835, 14.57], [8.13, 5.803, 20.956]]}, "structure_after_r2SCAN": {"cell_angstrom": [10.5, 10.5, 30.0], "elements": "Si Si Si O O Si O Si O O O O O Si O Si O Si O O O Si O O Si O O O O O Si Si Si O Si Si O Si O O O O Si O Si O O O O O Si Si O O O Si Si O O O Si O O Si O O O O O O O O O O Hf O Hf Hf Hf O O Hf O O O O O O Hf Hf O Hf Hf O O Hf Hf O O Hf Hf Hf O O O Hf O Hf O Hf Hf O O O O O Hf O O Hf O O O O O O O O O O Hf O O O O O Hf O O Hf O O O Hf O Eu Rb Rb Rb Eu Eu Eu O O O O O O Rb O", "tags": "0111111110000101010111011111001000110011111001111100000000010000100101112111222211211221122121221212212121112212111211221111212112112221212222211111111111111111", "positions_angstrom": [[6.223, 4.49, 6.783], [6.433, 4.281, 9.913], [8.621, 2.37, 10.656], [4.477, 5.417, 13.254], [7.357, 7.434, 16.014], [1.879, 6.051, 10.238], [1.026, 4.996, 9.411], [7.666, 9.02, 16.419], [9.199, 9.376, 16.162], [4.187, 0.811, 6.132], [7.568, 8.087, 6.234], [6.368, 3.982, 8.311], [7.666, 4.291, 6.035], [3.998, 10.241, 11.839], [9.73, 7.758, 7.715], [6.555, 1.019, 15.233], [4.166, 2.169, 8.327], [8.716, 0.703, 13.306], [9.373, 4.705, 7.97], [2.503, 0.291, 15.426], [4.974, 1.305, 15.024], [3.397, 1.276, 14.551], [4.89, 8.663, 6.588], [2.942, 2.797, 14.322], [6.914, 9.418, 11.952], [7.174, 5.723, 10.011], [7.226, 8.037, 11.19], [9.103, 1.545, 11.926], [3.679, 10.112, 8.426], [10.27, 10.38, 7.443], [7.538, 0.218, 9.387], [9.988, 9.17, 8.457], [6.169, 7.696, 7.043], [6.127, 0.39, 8.608], [6.395, 7.132, 10.146], [4.388, 5.476, 11.685], [9.416, 6.224, 5.686], [9.2, 7.764, 6.18], [9.844, 3.406, 10.382], [2.79, 5.27, 11.287], [3.346, 0.566, 13.015], [1.06, 7.275, 11.025], [1.968, 8.372, 10.137], [8.571, 9.499, 9.134], [10.389, 3.931, 8.982], [7.03, 0.144, 10.903], [8.476, 1.533, 9.269], [7.274, 3.213, 10.782], [2.714, 7.144, 9.319], [8.163, 9.677, 12.942], [9.216, 4.729, 6.339], [3.746, 9.859, 6.806], [6.428, 7.874, 8.667], [5.076, 3.48, 6.178], [2.205, 9.547, 6.265], [0.645, 10.102, 6.11], [0.906, 2.618, 6.44], [0.977, 9.071, 9.077], [0.717, 1.18, 5.638], [5.036, 4.298, 10.717], [3.995, 2.358, 6.706], [5.842, 6.102, 6.745], [2.51, 2.918, 6.314], [4.596, 0.791, 9.089], [4.344, 0.839, 10.661], [0.59, 2.769, 8.06], [10.373, 3.712, 5.763], [2.859, 9.281, 11.125], [10.183, 8.895, 5.414], [5.329, 9.46, 12.354], [6.696, 9.909, 15.373], [4.968, 6.823, 10.877], [10.004, 4.662, 22.841], [2.133, 1.349, 18.659], [7.937, 2.806, 18.015], [4.229, 3.24, 20.089], [1.255, 0.527, 23.134], [6.504, 8.435, 24.231], [3.0, 3.189, 24.233], [6.504, 9.909, 22.842], [6.362, 4.176, 19.01], [10.024, 4.891, 20.181], [6.504, 1.937, 22.648], [1.302, 0.741, 21.059], [5.265, 8.44, 20.67], [4.752, 1.892, 24.606], [1.254, 1.897, 24.606], [4.995, 0.97, 21.041], [6.29, 2.7, 20.562], [10.004, 3.191, 24.233], [3.005, 9.912, 22.847], [9.884, 8.077, 20.678], [6.501, 3.188, 24.233], [7.924, 8.412, 20.664], [1.254, 7.145, 24.607], [10.007, 8.44, 24.235], [6.615, 6.893, 20.581], [3.004, 1.939, 22.648], [1.352, 8.997, 17.484], [4.754, 0.525, 23.133], [4.752, 5.774, 23.126], [9.855, 1.522, 20.401], [6.507, 7.186, 22.644], [4.74, 5.904, 20.944], [8.25, 1.892, 24.604], [1.456, 9.92, 19.193], [5.029, 5.231, 16.733], [3.156, 1.523, 20.48], [8.255, 7.142, 24.6], [1.253, 5.779, 23.13], [6.83, 5.887, 17.09], [1.25, 4.339, 24.66], [6.572, 1.629, 18.994], [0.654, 3.139, 20.165], [3.257, 6.766, 18.916], [4.752, 4.334, 24.654], [1.19, 3.111, 18.055], [1.016, 5.792, 21.067], [10.01, 1.942, 22.649], [3.005, 8.438, 24.233], [8.11, 4.441, 16.876], [6.058, 6.672, 18.696], [7.028, 9.318, 17.859], [2.822, 4.292, 17.805], [8.252, 4.335, 24.655], [3.36, 9.871, 19.826], [10.006, 9.912, 22.846], [8.1, 0.81, 21.096], [7.254, 1.844, 16.405], [6.503, 4.659, 22.841], [3.404, 7.809, 20.617], [10.004, 9.966, 19.77], [4.755, 7.14, 24.6], [3.003, 7.189, 22.646], [10.015, 7.191, 22.647], [9.696, 1.772, 18.3], [8.253, 5.774, 23.128], [1.432, 8.356, 20.477], [3.001, 4.662, 22.844], [8.254, 0.524, 23.133], [4.756, 9.582, 24.658], [8.253, 9.584, 24.659], [1.256, 9.588, 24.663], [4.422, 4.999, 18.893], [10.064, 0.687, 14.116], [3.358, 4.77, 15.284], [0.195, 8.029, 14.094], [1.834, 2.562, 11.813], [4.238, 8.994, 16.809], [1.259, 6.644, 17.755], [0.378, 0.4, 16.196], [6.627, 10.036, 19.871], [8.47, 3.206, 20.136], [9.871, 6.886, 19.18], [7.399, 1.47, 13.873], [0.753, 2.587, 16.269], [1.729, 6.14, 15.652], [10.545, 4.729, 18.23], [9.663, 3.951, 14.724], [8.304, 5.799, 21.058]]}, "run_times": ["melt and quench of 2 cells with the learned potential PET-MAD, 64 runs (160 atoms): 1,997 to 6,272 s each on 4 vCPUs (AMD EPYC, Intel Xeon).", "r²SCAN relaxation in VASP, 124 runs (160 atoms): 859 to 5,820 s each on 16 vCPUs (AMD EPYC, Intel Xeon).", "HSE06 single point in VASP, 4 runs (160 atoms): 1,174 to 1,704 s each on 16 vCPUs (AMD EPYC).", "r²SCAN relaxation in VASP, with no result as it passed its time limit: 24,004 s on 16 vCPUs (AMD EPYC)."]}